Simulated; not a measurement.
{"formula": "CrFeCo2", "space_group": "P4/mmm", "property": "relaxed structure and formation energy", "method": {"name": "r²SCAN", "program": "dft", "known_error": "On magnetic metals in our tests, it missed measured formation enthalpies by 0.08 eV per atom and volumes by 2% on average. Its competing phases and elements may have used any of our builds. Put on one zero, their energies agreed within 0.13 meV per atom in nine of ten, but about one magnetic run in fifty ended in another state."}, "notes": ["A learned potential took the relaxation's first steps, and DFT finished it. No distortion of lower symmetry was looked for, except any that an order of spins or orbitals brings, so the crystal may be unstable against one.", "The hull is built from a list of measured and predicted phases of these elements, in the same method. Most of those were relaxed by a learned potential and then loosely by DFT, which in a few left the potential's cell as it was.", "In our tests the cohesive energies of 22 transition metals missed by 0.4 eV per atom on average, and a compound carries its elements' errors in proportion.", "The states at the Fermi level are averaged over about 0.1 eV.", "Our list of phases has no other structure of this formula, so none was compared.", "r²SCAN puts the magnetic metals Cr, Fe and Co too low in energy beside many of their compounds, so one that has been made can seem unstable, most of all where that element is among its competing phases. In our tests, the formation energies of CoSb, Co₂P, Zr₂Co, HfCo₂, FeGe, FeSi and Cr₃Si lay about 0.1 to 0.2 eV per atom above measured ones, but those of Pt's alloys with Cr or Fe (CrPt₃, FePt, FePt₃ and Fe₃Pt) lay about as far below.", "r²SCAN can give a metal moments that are too large, or that the real one lacks, and can choose the wrong order."], "values": {"formation_energy_eV_per_atom": 0.093, "energy_above_hull_meV_per_atom": 203, "cohesive_energy_eV_per_atom": 4.31, "band_gap_eV": 0.0, "states_at_fermi_level_per_eV_per_atom": 0.68, "unenhanced_sommerfeld_coefficient_mJ_per_K2_per_mol_of_atoms": 1.6, "density_g_per_cm3": 8.21, "volume_Å3_per_atom": 11.41, "magnetic_order": "ferrimagnetic", "kind_of_order_is_decided_in_this_method": true, "net_moment_μB_per_formula_unit": 1.83, "dimensions_of_bonding": 3, "is_polar": false, "nearest_neighbours_Å": {"Co–Co": 2.52, "Cr–Fe": 2.52}, "neighbours": {"Cr": "4 Fe at 2.52 Å and 8 Co at 2.53 Å [cuboctahedron]", "Fe": "4 Cr at 2.52 Å and 8 Co at 2.53 Å [cuboctahedron]", "Co": "4 Co at 2.52 Å, 4 Cr at 2.53 Å and 4 Fe at 2.53 Å [cuboctahedron]"}, "shortest_distances_of_other_pairs_Å": {"Cr–Cr": 3.57, "Fe–Fe": 3.57}, "lowest_mixture_of_other_formulas": [{"formula": "Fe3Co4", "space_group": "I4/mmm", "share_of_atoms": 0.583, "formation_energy_eV_per_atom": -0.189, "structure_is_from": "Alexandria"}, {"formula": "Cr", "share_of_atoms": 0.25}, {"formula": "Co", "share_of_atoms": 0.167}], "energy_above_that_mixture_meV_per_atom": 203}, "structure": {"cell": {"a": 3.569, "c": 3.584}, "sites": [["Cr", "1a", 0, 0, 0], ["Fe", "1c", 0.5, 0.5, 0], ["Co", "2e", 0, 0.5, 0.5]], "relaxed_in": "r²SCAN", "before_relaxation": {"source": "a calculated one from the Alexandria database", "space_group": "P4/mmm", "cell": {"a": 3.551, "c": 3.519}, "sites": [["Cr", "1a", 0, 0, 0], ["Fe", "1c", 0.5, 0.5, 0], ["Co", "2e", 0, 0.5, 0.5]]}}, "notes_on_the_results": {"notes": ["The formation energy is relative to antiferromagnetic bcc Cr, ferromagnetic bcc Fe and ferromagnetic fcc Co (lower in r²SCAN than its usual form)."]}, "run_times": {"relaxation_and_ground_state": ["The learned potential PET-OMat, first guess at the structure, which DFT may not use (4 atoms): 10 s on 4 vCPUs (Intel Xeon).", "r²SCAN single point (4 atoms, 200 k-points, spin-polarised): 59 s on 4 vCPUs (AMD EPYC).", "r²SCAN relaxation (4 atoms, 864 k-points, spin-polarised, 7 steps): 17 s on 4 vCPUs (AMD EPYC).", "r²SCAN relaxation, 2 runs (spin-polarised): 20 s (4 atoms, 4,394 k-points, 6 steps) and 20 s (8 atoms, 432 k-points, 8 steps) on 16 vCPUs (AMD EPYC).", "r²SCAN single point, 14 runs (light settings): from 6 s (4 atoms, 972 k-points) to 40 s (8 atoms, 504 k-points, spin-polarised) on 4 vCPUs (AMD EPYC), summing to 3.2 min.", "r²SCAN single point, 2 runs (8 atoms, spin-polarised): 9 s (8×8×8 k-mesh, light settings) and 16 s (10×10×10 k-mesh) on 16 vCPUs (AMD EPYC).", "r²SCAN single point with band energies (4 atoms, 4,394 k-points, bands at 398 k-points, spin-polarised): 13 s on 16 vCPUs (AMD EPYC).", "Together these used 39 vCPU-minutes."]}}